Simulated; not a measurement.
{"formula": "Ga2S3", "space_group": "R-3m", "property": "surface energy and band edges", "of": {"face": "(0 1 -1 5)", "termination": "S, with Ga2S at 0.34 Å beneath it as cut"}, "method": {"name": "r²SCAN+rVV10 on a slab, with HSE06 for the band edges that are marked so", "program": "our DFT code", "known_error": "In our tests on ten faces, ionisation energies were on average 0.4 eV off in HSE06 and 0.8 in r²SCAN, and up to 1.1 and 1.7 too low (MgO), and seven faces' affinities 0.3 and 0.4 eV off on average, and up to 0.9 and 1.2; the surface energy is untested."}, "notes": ["Layers, chains or molecules can stay where the learned potential left them, with forces under the limit, so the outer atoms' moves are unsure.", "The cut breaks 11.2 Ga–S (2.33 to 2.65 Å) bonds per nm², for the two new faces together.", "The slab is bare and stoichiometric. A learned potential (PET-OMat) chose its cut and starting positions, from which r²SCAN+rVV10 relaxed it, with its middle held. A reconstruction may have been missed."], "caution": "Some of these results are doubtful; see the notes after them.", "structure": {"cell": {"a": 3.527, "c": 26.258}, "sites": [["Ga", "6c", 0, 0, 0.3979], ["S", "3a", 0, 0, 0], ["S", "6c", 0, 0, 0.2256]], "relaxed_in": "r²SCAN+rVV10", "starting_structure": "a calculated one from the Materials Cloud three-dimensional crystals database, as copied in the data set Massive Atomic Diversity", "slab": {"atoms": 40, "thickness_A": 21.1, "surface_cell": {"a": 3.53, "b": 10.28, "gamma": 80.1}}}, "values": {"surface_energy_J_per_m2": null, "ionisation_energy_eV": 5.92, "electron_affinity_eV": 5.42, "ionisation_energy_hse06_eV": 6.26, "electron_affinity_hse06_eV": 5.25, "gap_at_face_eV": 0.51, "tensile_surface_stress_averaged_over_directions_N_per_m": -1.0, "outer_atoms_move_out_from_slab_middle_A": {"S": 0.48}}, "ground_state": {"method": "r²SCAN+rVV10", "program": "our DFT code", "energy_above_hull_meV_per_atom": 144, "magnetic_order": "none"}, "repeats": [{"of": "a slab", "report": ["Where the record gives no value, any figure that this repeat has for it isn't a value either.", "VASP repeated this slab, with its atoms where our DFT code left them. Its figures, with our DFT code's in brackets, are: surface energy 0.29 J/m² (0.29 J/m²); surface stress -1.0 N/m (-1.0 N/m); ionisation energy 5.93 eV (5.92 eV); electron affinity 5.43 eV (5.42 eV).", "The two codes' agreement wouldn't mend a figure that has failed a check.", "Its runs were for 2 slabs together."]}], "notes_on_the_results": {"notes": ["Relaxed in a learned potential, the crystal would itself distort in this face's cell. That may have lowered the surface energy by up to 0.47 J/m², so it isn't given as a value. The slab's free planes may have distorted too, so its other values are less sure.", "Relaxing moves Ga atoms by up to 1.0 Å, so the values are of a face that has rearranged, and may no longer end as it was cut.", "The surface energy isn't converged with thickness: a thinner slab gives 0.34 J/m².", "The surface stress isn't converged with thickness: a thinner slab gives -0.4 N/m.", "The remaining notes are on the crystal's structure and ground state.", "The crystal lies 144 meV per atom above another structure of this formula, a measured one (COD 8101056) in space group Cc.", "At its size, the gap in r²SCAN+rVV10 is typically 20 to 40% too narrow, by our tests, and can be under half the real one."]}, "run_times": {"this_property": ["The learned potential PET-OMat, first guess at the structure, which DFT may not use (5 atoms): 9 s on 4 vCPUs (AMD EPYC).", "The learned potential PET-OMat, screening and relaxations of candidate slabs, 3 runs (at most 128 atoms): from 49 s (1 face) to 2.4 min (14 faces) on 16 vCPUs (Intel Xeon), summing to 4.5 min.", "Our DFT code, r²SCAN+rVV10 relaxation in a fixed cell (10 atoms, 49 k-points, cell with vacuum, 2 steps): 9 s on 4 vCPUs (AMD EPYC).", "Our DFT code, r²SCAN+rVV10 relaxation in a fixed cell, 5 runs (cell with vacuum): from 7 s (15 atoms, 49 k-points, 2 steps) to 39 s (40 atoms, 21 k-points, 7 steps) on 16 vCPUs (AMD EPYC), summing to 2.1 min.", "Our DFT code, r²SCAN+rVV10 single point, 7 runs: from 7 s (5 atoms, 256 k-points) to 30 s (30 atoms, 10 k-points, cell with vacuum) on 4 vCPUs (AMD EPYC), summing to 96 s.", "Our DFT code, r²SCAN+rVV10 single point, 4 runs (cell with vacuum): from 15 s (30 atoms, 24 k-points) to 28 s (40 atoms, 32 k-points) on 16 vCPUs (AMD EPYC), summing to 81 s.", "Our DFT code, r²SCAN+rVV10 single point with band energies, 3 runs (cell with vacuum): from 9 s (15 atoms, 64 k-points, bands at 19 k-points) to 47 s (40 atoms, 32 k-points, bands at 28 k-points) on 16 vCPUs (AMD EPYC), summing to 92 s.", "Our DFT code, r²SCAN+rVV10 single point with band energies, 2 runs (5 atoms, bands at 1 k-point): 6 s (169 k-points) and 6 s (256 k-points) on 4 vCPUs (AMD EPYC).", "Our DFT code, HSE06 single point with band energies (5 atoms, 169 k-points, bands at 2 k-points): 15 s on 16 vCPUs (AMD EPYC).", "Our DFT code, HSE06 single point, 2 runs (cell with vacuum): 20 s (10 atoms, 25 k-points) and 9.3 min (30 atoms, 10 k-points) on 16 vCPUs (AMD EPYC).", "Together these used 5.3 vCPU-hours.", "These runs were for 3 cuts of its faces together."]}}